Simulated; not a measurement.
{"formula": "K2GeAs2", "space_group": "Ibam", "property": "point defect", "of": {"defect": "C on As's site"}, "method": {"name": "r²SCAN+rVV10 supercell at one k-point, searched from several starting structures in PBEsol, corrected for its size, and set against HSE06's band edges", "program": "VASP 6.6.1, with our DFT code for the band edges and the permittivity, and pydefect 0.10.1 for the correction", "known_error": "Twenty-four acceptors' levels were 0.26 eV from measured ones on average, and mostly too deep; formation energies were 0.5 eV off for Schottky and Frenkel pairs, nearly all in halides, and a like calculation of neutral oxygen vacancies was 0.8 eV off."}, "notes": ["Charges from +3 to −1 were calculated, in a supercell of 50 atoms whose images lie 12.3 Å apart. There, at one mean-value k-point, away from Γ, VASP relaxed 20 defect structures with PBEsol, and then, with r²SCAN+rVV10, the best at each charge that the defect held. A relaxation stops, often at its first step in the second functional, once it is predicted to gain under 4 meV more in the first or 8 meV in the second, and that gain is counted. One that runs out of steps may have up to 50 meV left. The size correction (after Kumagai and Oba) uses a static permittivity of 7.2 to 16.5 by axis.", "Only the nearest neighbours are listed, so longer bonds may be left out."], "caution": "Some of these results are doubtful; see the notes after them.", "values": {"host_band_gap_eV": 1.57, "stable_charges": [0, -1], "transition_levels": [{"charges": "0/-1", "above_valence_band_eV": 0.87, "below_conduction_band_eV": 0.71}], "formation_energy_with_fermi_level_at_valence_band_top_eV": {"+2": 3.24, "+1": 3.25, "0": 3.06, "-1": 3.92}, "formation_energy_with_fermi_level_in_mid_gap_eV": 3.06, "growth_for_these_energies": {"favours_the_defect": "most", "chemical_potentials_from_elements_at_0_K_eV": {"C": 0.0, "As": -0.71}, "in_equilibrium_with": ["elemental C", "elemental Ge", "solid K₅GeAs₃ from OQMD"]}, "unpaired_electrons": {"0": 1, "-1": 0}, "capture_of_a_carrier": {"charge_before": -1, "captures": "hole", "zero_phonon_line_eV": 0.87, "relaxation_energy_eV": 0.3, "mean_phonon_energy_meV": 32, "huang_rhys_factor": 9.4, "classical_barrier_to_nonradiative_capture_eV": 0.26, "emission_peak_if_radiative_eV": 0.56, "emission_width_at_300_K_eV": 0.31}}, "structure": {"cell": {"a": 6.957, "b": 13.291, "c": 6.528}, "sites": [["K", "8j", 0.1662, 0.3575, 0], ["Ge", "4a", 0, 0, 0.25], ["As", "8j", 0.1736, 0.1039, 0]], "relaxed_in": "r²SCAN+rVV10", "starting_structure": "a measured one from the Crystallography Open Database"}, "ground_state": {"method": "r²SCAN+rVV10", "program": "our DFT code", "energy_above_hull_meV_per_atom": 0, "magnetic_order": "none"}, "notes_on_the_results": {"notes": ["Aligned by the mean electrostatic potential, HSE06's valence-band top lies 0.23 eV below r²SCAN+rVV10's, and its conduction-band bottom 0.26 eV above r²SCAN+rVV10's, whose gap is 1.09 eV with the supercell's settings. Unless it is said below, a deep level stays put while those edges move, so its depth changes by that edge's shift.", "No positive state was found to be stable in the gap (though the crossing (+2/0) lies only 0.09 eV inside the valence band).", "At a charge of −1, it has 2 Ge at 1.96 Å and 5 K at 3.13 to 3.50 Å, where As had 2 Ge at 2.46 Å and 5 K at 3.37 to 3.49 Å, and lies 0.3 Å off the site. At a charge of 0, with one unpaired electron and 61% of the atoms' spin on one C, it has 2 Ge at 2.01 Å and 5 K at 3.23 to 3.60 Å, where As had 2 Ge at 2.46 Å and 5 K at 3.37 to 3.49 Å, and lies 0.4 Å off the site.", "At a charge of +1 it or the atoms near it can rearrange, but the best such structure that was found misses being stable by 0.19 eV where it comes nearest: it has 2 Ge at 1.90 Å and 1 K at 3.40 Å, where As had 2 Ge at 2.46 Å and 5 K at 3.37 to 3.49 Å (of which 4 K are now 4.13 to 4.89 Å away), and lies 1.4 Å off the site.", "At a charge of −1 the defect can capture a hole from the valence-band top, which frees 0.87 eV. The atoms then move, by 2.5 amu^½ Å in mass-weighted distance, and give 0.30 eV to phonons, so the emission peaks at 0.56 eV. Of that relaxation, 0.11 eV is the correction for the cell's size, mostly for the ions' polarisation beyond it. The motion and its forces are only those within the cell. By the forces that set off that motion, the phonons' mean energy is 32 meV, and so the Huang–Rhys factor is 9.4. That makes the band 0.23 eV wide at half its height in the cold, and 0.31 eV at 300 K. The two states' parabolas cross 0.26 eV up, which is the classical barrier to capture without light. Any error in HSE06's gap passes into these energies. Stiff modes rule the phonons' mean energy, so the Huang–Rhys factor is a lower bound. In our tests in GaN, this method's emission peaks were 0.15 to 0.9 eV too low.", "With the Fermi level at the valence-band top, the formation energy is 4.30 eV at a charge of +3. By these runs that charge is never stable, and in a larger cell the defect may not keep it.", "The remaining notes are on the crystal's structure and ground state.", "At its size, the gap in r²SCAN+rVV10 is typically 20 to 40% too narrow, by our tests, and can be under half the real one."]}, "run_times": {"this_property": ["Our DFT code, r²SCAN single point, 2 runs (10 atoms): 6 s (32 k-points) and 16 s (128 k-points) on 4 vCPUs (AMD EPYC).", "Our DFT code, r²SCAN single point with band energies, 3 runs (10 atoms, 32 k-points): from 12 s (bands at 17 k-points) to 22 s (bands at 61 k-points) on 4 vCPUs (AMD EPYC), summing to 46 s.", "Our DFT code, HSE06 single point with band energies (10 atoms, 48 k-points, bands at 2 k-points): 22 min on 16 vCPUs (Intel Xeon).", "Our DFT code, r²SCAN single point with band energies (10 atoms, 75 k-points, bands at 4 k-points): 14 s on 4 vCPUs (Intel Xeon).", "Our DFT code, r²SCAN DFPT Γ-point phonons, permittivity and Born charges with their ground state (10 atoms, 75 k-points, further k-points of its own for the field's response): 53 s on 16 vCPUs (Intel Xeon).", "pydefect, finite-size charge corrections, 28 runs: 2 to 3 s each on 4 vCPUs, summing to 64 s.", "Its runs, timed or not, include those on the perfect crystal, and any on an element, but not those behind its hull of competing phases."]}}